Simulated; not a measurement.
{"formula": "BaScBi", "space_group": "I4/mmm", "property": "magnetic moments under pressure", "method": {"name": "r²SCAN+rVV10, from cells of slightly less and more volume with the shape and atoms relaxed, at 0 K", "program": "dft", "known_error": "In our tests of r²SCAN on three strongly magnetic metals, the net moment's fall with pressure was within 12% of the measured one in two of them, but three times too small in YFe₂, and in 29 crystals whose d ln m/d ln V was 1 or more, another meta-GGA found no magnetic order in half, and typically differed by a factor of two in the rest."}, "notes": ["The values leave out spin–orbit coupling.", "The remaining notes are on the crystal's structure and ground state.", "r²SCAN+rVV10 can give a metal moments that are too large, or that the real one lacks, and can choose the wrong order."], "structure": {"cell": {"a": 4.798, "c": 17.804}, "sites": [["Ba", "4e", 0, 0, 0.1732], ["Sc", "4c", 0, 0.5, 0], ["Bi", "4e", 0, 0, 0.3848]], "relaxed_in": "r²SCAN+rVV10", "starting_structure": "a calculated one from the Alexandria database"}, "values": {"log_moment_slope_with_log_volume": 0.23, "hydrostatic_bulk_modulus_GPa": 37.9}, "ground_state": {"method": "r²SCAN+rVV10", "program": "dft", "energy_above_hull_meV_per_atom": 53, "magnetic_order": "ferromagnetic"}, "notes_on_the_results": {"notes": ["With 2% less and more volume (steps of 0.02 in ln V), and the shape and atoms relaxed, in the same magnetic order, the pressure changes by +0.80 and −0.72 GPa, which is a bulk modulus of 37.9 GPa. Each 1% of volume changes a by 0.33% and c by 0.35%.", "The integral of the spin density's size, which is 0.34 μB per atom, changes by −0.45% when squeezed and by +0.47% when stretched, so d ln m/d ln V is 0.23. The net moment changes by −0.003 and +0.003 μB per formula unit."]}, "run_times": {"this_property": ["r²SCAN+rVV10 relaxation in a fixed cell, 7 runs (6 atoms, 512 k-points, spin-polarised): from 8 s (1 step) to 22 s (4 steps) on 16 vCPUs, summing to 93 s."]}}